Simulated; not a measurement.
{"formula": "AgC2N3", "space_group": "P3_121", "property": "surface energy and band edges", "of": {"face": "(0 1 -1 1)", "terminations": ["N, with CN at 0.28 Å beneath it as cut", "Ag, with N at 0.35 Å, CN at 0.64 Å, Ag at 0.98 Å, C at 1.09 Å and CN2 at 1.33 Å beneath it as cut"]}, "method": {"name": "r²SCAN+rVV10 on a slab", "program": "dft"}, "notes": ["The cut breaks 1.2 Ag–N (2.06 Å) bonds per nm², for the two new faces together.", "The slab's two sides differ, so its energy and stress are their means, and any pair of numbers is in the order of the terminations.", "The slab is bare and stoichiometric. A learned potential (PET-OMat) chose its cut.", "The remaining notes are on the crystal's structure and ground state.", "The gap in r²SCAN+rVV10 is typically 20 to 30% too narrow, by our tests."], "caution": "Some of these results are doubtful; see the notes after them.", "structure": {"cell": {"a": 3.415, "c": 23.8}, "sites": [["Ag", "3a", 0.3317, 0, "1/3"], ["C", "6c", 0.0747, 0.492, 0.214], ["N", "3b", 0.2866, 0, "5/6"], ["N", "6c", 0.1435, 0.6335, 0.2598]], "relaxed_in": "r²SCAN+rVV10", "starting_structure": "a calculated one from the Materials Project", "slab": {"atoms": 108, "thickness_A": 17.6, "surface_cell": {"a": 3.41, "b": 24.04, "gamma": 94.1}}}, "values": {"mean_surface_energy_J_per_m2": null, "ionisation_energy_eV": null, "electron_affinity_eV": null}, "ground_state": {"method": "r²SCAN+rVV10", "program": "dft", "energy_above_hull_meV_per_atom": 411, "magnetic_order": "none"}, "notes_on_the_results": {"notes": ["As cut, the slab has an electric field inside, from a polar cut or from charge that passes between its sides, and it wasn't relaxed. Another termination of this face needn't have one. Such a field tilts a slab's levels, and makes its energy depend on its thickness. So its figures are unreliable, and none is given as a value."], "on_the_method": {"known_error": "None applies, since it gives no value."}}, "run_times": {"this_property": ["The learned potential PET-OMat, first guess at the structure, which DFT may not use (18 atoms): 13 s on 4 vCPUs (Intel Xeon).", "The learned potential PET-OMat, screening and relaxations of candidate slabs, 4 runs (at most 128 atoms): from 3.3 min (1 face) to 18 min (15 faces) on 16 vCPUs (AMD EPYC), summing to 28 min.", "r²SCAN+rVV10 relaxation in a fixed cell, 4 runs (cell with vacuum): from 55 s (108 atoms, 3 k-points, 6 steps) to 2.3 min (72 atoms, 5 k-points, 16 steps) on 16 vCPUs (AMD EPYC), summing to 6.1 min.", "r²SCAN+rVV10 single point, 15 runs: from 21 s (72 atoms, 4 k-points, cell with vacuum) to 5.6 min (108 atoms, 48 k-points, cell with vacuum) on 16 vCPUs (AMD EPYC), summing to 25 min.", "r²SCAN+rVV10 single point, 4 runs (18 atoms): from 14 s to 25 s (both of those: 54 k-points) on 4 vCPUs (AMD EPYC), summing to 74 s.", "r²SCAN+rVV10 single point with band energies, 2 runs (cell with vacuum): 1.9 min (108 atoms, 6 k-points, bands at 16 k-points) and 4.3 min (162 atoms, 4 k-points, bands at 14 k-points) on 16 vCPUs.", "r²SCAN+rVV10 single point with band energies (18 atoms, 36 k-points, bands at 1 k-point): 7 s on 4 vCPUs (AMD EPYC).", "HSE06 single point with band energies (18 atoms, 36 k-points, bands at 2 k-points): 34 s on 16 vCPUs (AMD EPYC).", "HSE06 single point (72 atoms, 4 k-points, cell with vacuum): 53 min on 16 vCPUs (Intel Xeon).", "HSE06 single point (108 atoms, 3 k-points, cell with vacuum): 36 min on 32 vCPUs (AMD EPYC).", "Together these used 51 vCPU-hours.", "These runs were for 5 cuts of its faces together."]}}